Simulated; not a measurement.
{"formula": "Y6Sb2Te3Se", "space_group": "C2/m", "property": "relaxed structure and formation energy", "method": {"name": "r²SCAN+rVV10", "program": "dft"}, "notes": ["A learned potential took the relaxation's first steps, and DFT finished it. No distortion of lower symmetry was looked for, except any that an order of spins or orbitals brings, so the crystal may be unstable against one.", "The values with spin–orbit coupling rest on a further run, with no atom moved. All the others leave it out.", "The hull is built from a list of measured and predicted phases of these elements, in the same method. Most of those were relaxed by a learned potential and then loosely by DFT, which in a few left the potential's cell as it was.", "In our tests the cohesive energies of 22 transition metals missed by 0.4 eV per atom on average, and a compound carries its elements' errors in proportion.", "The states at the Fermi level are averaged over about 0.1 eV.", "A label such as Y1 counts that element's sites, in the structure's order.", "Our list of phases has no other structure of this formula, so none was compared."], "structure": {"cell": {"a": 18.846, "b": 4.299, "c": 8.64, "beta": 103.78}, "sites": [["Y", "4i", 0.1557, 0, 0.5834], ["Y", "4i", 0.1681, 0, 0.0761], ["Y", "4i", 0.499, 0, 0.2745], ["Sb", "4i", 0.334, 0, 0.1687], ["Te", "2a", 0, 0, 0], ["Te", "4i", 0.3307, 0, 0.665], ["Se", "2c", 0, 0, 0.5]], "relaxed_in": "r²SCAN+rVV10", "before_relaxation": {"source": "a calculated one from the Alexandria database", "space_group": "C2/m", "cell": {"a": 18.977, "b": 4.321, "c": 8.685, "beta": 103.9}, "sites": [["Y", "4i", 0.1548, 0, 0.5822], ["Y", "4i", 0.1679, 0, 0.0759], ["Y", "4i", 0.4992, 0, 0.2752], ["Sb", "4i", 0.3339, 0, 0.1687], ["Te", "2a", 0, 0, 0], ["Te", "4i", 0.3302, 0, 0.6652], ["Se", "2c", 0, 0, 0.5]]}}, "values": {"formation_energy_eV_per_atom": -1.612, "energy_above_hull_meV_per_atom": 23, "cohesive_energy_eV_per_atom": 5.1, "band_gap_eV": 0.0, "states_at_fermi_level_per_eV_per_atom": 0.37, "unenhanced_sommerfeld_coefficient_mJ_per_K2_per_mol_of_atoms": 0.88, "density_g_per_cm3": 6.05, "volume_Å3_per_atom": 28.32, "magnetic_order": "none", "formation_energy_with_spin_orbit_eV_per_atom": -1.608, "band_gap_with_spin_orbit_eV": 0.0, "states_at_fermi_level_with_spin_orbit_per_eV_per_atom": 0.37, "dimensions_of_bonding": 3, "is_polar": false, "nearest_neighbours_Å": {"Y–Se": 2.85, "Y–Sb": 3.01, "Y–Te": 3.08}, "neighbours": {"Y1": "1 Se at 2.85 Å, 2 Sb at 3.01 Å and 3 Te (2 at 3.09 and 1 at 3.20 Å) [YSeTe₃, with angles of 84, 88, 94 and 178°]", "Y2": "3 Sb (2 at 3.01 and 1 at 3.04 Å) and 3 Te (1 at 3.08 and 2 at 3.10 Å)", "Y3": "2 Se at 2.90 Å, 1 Sb at 3.02 Å and 3 Te (1 at 3.13 and 2 at 3.20 Å)", "Sb": "6 Y (4 at 3.01, 1 at 3.02 and 1 at 3.04 Å) [octahedron, angles 84 to 94°]", "Te1": "6 Y (2 at 3.08 and 4 at 3.20 Å) [TeY₆ octahedron, angles 84 to 96°]", "Te2": "6 Y at 3.09 to 3.20 Å [TeY₆ octahedron, angles 82 to 96°]", "Se": "6 Y (2 at 2.85 and 4 at 2.90 Å) [SeY₆ octahedron, angles 84 to 96°]"}, "shortest_distances_of_other_pairs_Å": {"Y–Y": 3.89}, "lowest_mixture_of_other_formulas": [{"formula": "Y2SbTe", "space_group": "R-3m", "share_of_atoms": 0.667, "formation_energy_eV_per_atom": -1.527, "structure_is_by_analogy": true}, {"formula": "Y2TeSe", "space_group": "P6_3/mmc", "share_of_atoms": 0.333, "formation_energy_eV_per_atom": -1.85, "structure_is_by_analogy": true}], "energy_above_that_mixture_meV_per_atom": 23}, "notes_on_the_results": {"notes": ["Through its 3 Te and 1 Se, Y1 shares edges with 5 Y, and corners with 10 Y (Y–Se/Te–Y 88 to 180°). Through its 3 Te, Y2 shares edges with 3 Y, and corners with 9 Y (Y–Te–Y 88 to 180°). Through its 3 Te and 2 Se, Y3 shares edges with 8 Y, and corners with 9 Y (Y–Se/Te–Y 88 to 180°). That count leaves out Sb.", "The formation energy is relative to hcp Y (ferromagnetic in r²SCAN+rVV10, unlike the real metal; the moments lower that metal by about 40 meV per Y atom), rhombohedral Sb, trigonal Te and trigonal Se.", "No lower state came from starting with parallel or opposed spins."], "on_the_method": {"known_error": "On compounds with a large volume per atom in our tests, it missed measured formation enthalpies by 0.06 eV per atom and volumes by 1.7% on average. Its competing phases and elements may have used any of our builds. Put on one zero, their energies agreed within 0.13 meV per atom in nine of ten, but about one magnetic run in fifty ended in another state."}}, "run_times": {"relaxation_and_ground_state": ["The learned potential PET-MAD, first guess at the structure, which DFT may not use (12 atoms): 13 s on 4 vCPUs (AMD EPYC).", "r²SCAN+rVV10 single point (12 atoms, 36 k-points, spin-polarised): 24 s on 4 vCPUs (AMD EPYC).", "r²SCAN+rVV10 single point, 11 runs: from 7 s (12 atoms, 96 k-points, light settings) to 33 s (24 atoms, 48 k-points, spin-polarised, light settings) on 16 vCPUs (AMD EPYC), summing to 2.7 min.", "r²SCAN+rVV10 relaxation (12 atoms, 135 k-points, 5 steps): 17 s on 16 vCPUs (AMD EPYC).", "r²SCAN+rVV10 single point with band energies (12 atoms, 135 k-points, bands at 196 k-points): 21 s on 16 vCPUs (AMD EPYC).", "r²SCAN+rVV10 single point with density of states (12 atoms, 80 k-points, 640-point k-mesh for the density of states): 19 s on 16 vCPUs (AMD EPYC).", "r²SCAN+rVV10+SOC single point with density of states (12 atoms, 80 k-points, 640-point k-mesh for the density of states): 68 s on 16 vCPUs (AMD EPYC).", "Together these used 78 vCPU-minutes."]}}